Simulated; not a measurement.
{"formula": "FePd4Ag2", "space_group": "R-3m", "property": "magnetic moments under pressure", "method": {"name": "r²SCAN, from cells of slightly less and more volume with the shape and atoms relaxed, at 0 K", "program": "dft", "known_error": "In our tests of r²SCAN on three strongly magnetic metals, the net moment's fall with pressure was within 12% of the measured one in two of them, but three times too small in YFe₂, and in 29 crystals whose d ln m/d ln V was 1 or more, another meta-GGA found no magnetic order in half, and typically differed by a factor of two in the rest."}, "notes": ["The remaining notes are on the crystal's structure and ground state.", "r²SCAN puts the magnetic metals Cr, Fe and Co too low in energy beside many of their compounds, so one that has been made can seem unstable, most of all where that element is among its competing phases.", "r²SCAN can give a metal moments that are too large, or that the real one lacks, and can choose the wrong order."], "caution": "The crystal's structure or ground state is in some doubt; see the notes after the results.", "values": {"log_moment_slope_with_log_volume": 0.38, "hydrostatic_bulk_modulus_GPa": 152}, "structure": {"cell": {"a": 2.791, "c": 47.351}, "sites": [["Fe", "3a", 0, 0, 0], ["Pd", "6c", 0, 0, 0.1426], ["Pd", "6c", 0, 0, 0.29], ["Ag", "6c", 0, 0, 0.427]], "relaxed_in": "r²SCAN", "starting_structure": "a calculated one from the Alexandria database"}, "ground_state": {"method": "r²SCAN", "program": "dft", "energy_above_hull_meV_per_atom": 63, "magnetic_order": "antiferromagnetic", "kind_of_order_is_decided_in_this_method": false}, "notes_on_the_results": {"notes": ["With 2% less and more volume (steps of 0.02 in ln V), and the shape and atoms relaxed, in the same magnetic order, the pressure changes by +3.21 and −2.86 GPa, which is a bulk modulus of 152 GPa. Each 1% of volume changes a by 0.35% and c by 0.31%.", "The integral of the spin density's size, which is 0.59 μB per atom, changes by −0.76% when squeezed and by +0.74% when stretched, so d ln m/d ln V is 0.38.", "The remaining notes are on the crystal's structure and ground state.", "The magnetic order is undecided, since the lowest states are too close to rank with confidence."]}, "run_times": {"this_property": ["r²SCAN relaxation in a fixed cell, 7 runs (14 atoms, 529 k-points, spin-polarised): from 22 s (1 step) to 79 s (3 steps) on 16 vCPUs (Intel Xeon), summing to 5.9 min."]}}